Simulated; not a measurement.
{"film": "amorphous InGaZnO₄ of low density (4.75 g/cm³)", "defect": "one added H", "series": "Added H atoms in amorphous InGaZnO₄ of low density (4.75 g/cm³), from site to site", "method": "Plane-wave PAW DFT in our DFT code, at the one k-point (¼, ¼, ¼) and at the film's own fixed lattice. r²SCAN found the structures, with the middle of a smooth cutoff at 330 eV in the searches and then at 540 eV. HSE06, DD-PBE0 and HISS are single points at those structures, at 510 eV. DD-PBE0 has 1/ε∞ = 0.337 of exact exchange, by the film's calculated ε∞, and HISS is a double range-separated hybrid. An even number of electrons was relaxed without spin, and then tested for a lower magnetic state in r²SCAN, but in the hybrids only at saddles with a narrow gap. \"HSE06, relaxed\" is no single point, but has each structure converged again in HSE06. At each charge DFT relaxed starting structures about the site, and for a full shell that stayed there a learned potential proposed more. The lowest form at the site was taken, which needn't be the lowest in the cell. Where hops were searched, it then settled, step by step, into any lower minimum that it reaches with its electrons kept, either over less than 0.2 eV or, if that minimum is no hop away, by a way no higher than its lowest hop. Values are for the settled form unless they say otherwise. H was searched throughout one sphere, of radius 3.5 Å about an O, so its forms lie at different places. At +1 it's a hydroxyl. At −1 it was searched as H⁻ on metal, and separately as a hydroxyl beside two electrons that metals trap within 4.2 Å of the H, and a level takes the lower of those in each method unless it says otherwise. That second search mostly began by drawing two metals together as the O between them made way. It had no learned potential, hops or settling, so how fast its form arises is unknown, and charge 0 wasn't started from it. A formation energy has the Fermi level at the conduction edge, counts O from ½O₂ and H from ½H₂ at rest, and has Kumagai and Oba's correction for a charge's images. A level (q/q′) is the Fermi level at which those charges tie. Levels are counted from the same method's conduction edge in the perfect cell, with its atoms at rest, so a negative one is in the gap and a positive one in the band. That edge is at Γ, from a 2×2×2 mesh. Electrons that spread over more than a quarter of the atoms are the band's, and give no value. Atoms' shares and charges, lengths and harmonic wavenumbers are r²SCAN's. A free energy adds the ideal gas and three modes for each atom that comes or goes, and no other change in the film's vibrations or edges. To see whether the glass itself had relaxed, each full shell's form was undone, with any missing O put back in the best of up to 25 holes. A form one hop away wasn't, and may include such a gain. It's the end of one of the lowest few hops, and others may end lower. In, Ga and Zn count as bonded to O within 2.65, 2.35 and 2.5 Å, and to H within 2.45, 2.2 and 2.25. A bond to O is broken or made if it passes that by 0.15 Å on both sides. Coordinates are in Å from the O, the vacant site, the H or the middle of two H.", "film's_making": "The film is modelled by 8 cubic, periodic and stoichiometric cells of 168 atoms, with no surface and no hydrogen of their own. A learned potential cooled each from a melt, at 10 K/ps from 1,900 to 700 K, in a swollen box that it then released, which left it less dense, with wider voids. r²SCAN relaxed the cells to zero pressure, though a cube keeps a shear stress of about 1 GPa, and aged them: it put a vacancy (neutral, and +2) or a proton at each O, or a hydride beside each metal atom, relaxed, undid that and relaxed again, and kept any form that was over 0.04 eV lower with no O–O or metal–metal bond. A wider search can still find lower ones. A sputtered or ALD film isn't made so, and its structure may differ.", "known_errors": "At 34 sites r²SCAN's search was repeated with twice the effort and another seed. Of their 60 forms, 49 kept their energy within 0.05 eV. Seven came out lower, by up to 0.4 eV (about 30% of r²SCAN's gap), and four higher, by up to 0.75. Forms in five compositions were relaxed again in cells eight times as large, in r²SCAN at the lower cutoff and with no new search. Some bare vacancies then gave their electrons to the band, and fell by 0.4 to 1.5 eV (30% of r²SCAN's gap or more), so the small cell can hold forms that a film wouldn't. They were all three neutral ones whose filled level lay within 0.3 eV of the conduction edge, three of 13 from there to 0.7, and seven of nine at +1 within 0.6, but none of 13 deeper forms. With electrons kept at the defect, 39 levels moved by 0.05 eV (root mean square; 4% of that gap), and 81 formation energies by 0.06, but 20 others, in which more than five atoms move over 0.5 Å, by 0.18 (15%). At the same structures, 16 r²SCAN levels differed in VASP by 0.04 eV, and 40 formation energies by 0.07 (root mean squares; 3 and 5% of the gap). From each method's conduction edge, 29 levels lay on average 0.57 eV higher in r²SCAN than in the RPA with G₀W₀'s edge, and 0.40 higher in HSE06 (19 and 14% of G₀W₀'s gap). DD-PBE0's and HISS's differed from the RPA's by 2 and 5% of it (root mean squares), though their gaps are 17% wider. Those tests were made before the hydroxyl was searched at −1. With about twice the starts its energy stayed within 0.05 eV at 17 of 24 sites, fell at six, by up to 0.3 eV (about 25% of r²SCAN's gap), and rose at one, by 0.4. A site then also starts from the whole cell's other minima, which lowered about one in eight, by a median of 0.3 eV and up to 1.2. Others may be missed by as much. In cells eight times as large, 20 forms with two electrons trapped beside one H were relaxed again too. Five of the nine whose filled level lay over r²SCAN's conduction edge or within 0.3 eV of it gave them to the band, but none of 11 deeper ones. With their electrons kept, their levels moved by 0.05 eV (root mean square; 3% of r²SCAN's gap). With the hydroxyl, 13 r²SCAN levels differed in VASP by 0.02 eV (2% of the gap), and 11 lay on average 0.57 eV over the RPA's, HSE06's 0.36 over, DD-PBE0's 0.04 under and HISS's 0.06 over (19, 12, 1 and 2% of G₀W₀'s gap). The correction for images puts its whole charge at the H, which by a model of two point charges lowers its level by about 0.02 eV.", "lab_check": "We found no measured thermodynamic level or formation energy of this defect in an amorphous film, so those and their trends with composition are unchecked. r²SCAN and HSE06 make H a shallow donor in crystalline ZnO, In₂O₃ and β-Ga₂O₃, as H or muonium is observed to be, while DD-PBE0 and HISS put its (+1/−1) level 0.3 eV under β-Ga₂O₃'s conduction edge. In dense amorphous InGaZnO₄ each method makes the lowest H⁺ stabler than the lowest H⁻ up to the conduction edge, in all eight cells, and in HSE06 no neutral atom was stable at any of 58 sites, as measured carriers and muons imply. A hydroxyl beside two trapped electrons, which was searched after that check, is stabler than the cell's lowest H⁺ at the edge in one of them in DD-PBE0 and HISS, and in none in r²SCAN or HSE06. With no bar set, H⁻'s filled level there (at the 50 or so sites where it stood out from the valence band) was on average 27% shallower in HSE06 than a measured state that grows with H but may be OH's, and 3 to 6% deeper in HISS and DD-PBE0. Five of hydrogen's harmonic wavenumbers in crystalline ZnO and In₂O₃ were 5.3% from measured ones in r²SCAN (root mean square, with the stretches' anharmonicity taken out), which just misses our bar of 5%. HSE06's gap of amorphous InGaZnO₄ is 21% under measured ones, and DD-PBE0's and HISS's are 8 to 9% over.", "cell": {"atoms": "In24 Ga24 Zn24 O96", "side_Å": 13.92, "film's_density_g/cm³": 4.75}, "site": "cell 1, site 164, an O that was chosen at random, apart from its cell's others", "cell's_gap_eV": {"r²SCAN": 1.61, "HSE06": 2.76, "DD-PBE0": 4.31, "HISS": 3.64, "HSE06, relaxed": 2.82}, "calculated_static_permittivity_in_the_correction": 8.0, "charges": [{"charge": "+1", "starting_structures": "51, of which 12 went to another place or bonding", "hydrogen_is": "a hydroxyl", "hydrogen": [{"nearest_O_Å": 0.975, "next_O_Å": 2.16, "between_those_O_Å": 3.09, "nearest_O's_metals": "Ga at 1.93 Å (4 O), Zn at 2.18 Å (4 O)", "Bader_charge_e": 0.58}], "from_the_chosen_site_Å": 2.28, "film's_change": {"furthest_move": "Zn by 0.85 Å", "move_over_0.5_Å": "2 Zn", "bonds_broken": "2 Zn–O", "bonds_made": "1 Zn–O"}, "atoms_within_3.5_Å_xyz": "H 0.00 0.00 0.00; O 0.75 -0.62 -0.02; O -1.83 0.98 -0.62; Ga 0.60 -1.71 -1.60; Zn -0.63 1.19 -2.11; Zn -1.31 -2.22 0.65; Zn 2.54 0.24 0.88; O -0.08 -0.48 -2.78; O -0.90 -2.76 -1.13; O -0.41 -2.22 2.26; Zn 1.26 2.91 -0.38; O 2.34 2.17 0.94; Ga -3.19 -0.24 -0.97; O 0.80 2.45 -2.13; Ga 0.91 -1.18 3.00; O -3.10 -1.55 0.31", "H's_wavenumbers_cm⁻¹": [3566, 1002, 735], "formation_energy_eV": {"r²SCAN": -0.58, "HSE06": -0.39, "DD-PBE0": 0.22, "HISS": -0.09, "HSE06, relaxed": -0.34}, "of_which_the_images'_correction_in_r²SCAN_eV": 0.16, "to_add_for_a_free_energy_eV": {"for its H, against 0.05 bar of H₂": {"100 °C": 0.45}}}, {"charge": "0", "searched_without": "any start from the hydroxyl beside trapped electrons, which with one electron may be a form too, and the lowest", "starting_structures": "2, of which 1 trapped their charge elsewhere in the film and 1 gave electrons to the conduction band", "no_form": "r²SCAN found none here, and the hybrids weren't tried."}, {"charge": "−1", "searched_as": "H⁻ on metal", "starting_structures": "45, of which 9 went to another place or bonding and 1 gave electrons to the conduction band", "hydrogen_is": "H on metal", "hydrogen": [{"nearest_O_Å": 2.652, "its_metals": "Ga at 1.56 Å (3 O)", "Bader_charge_e": -0.38}], "from_the_chosen_site_Å": 2.66, "film's_change": {"furthest_move": "Ga by 1.28 Å", "move_over_0.5_Å": "1 Ga and 2 O", "bonds_broken": "1 Ga–O", "bonds_made": "1 Zn–O"}, "atoms_within_3.5_Å_xyz": "H 0.00 0.00 0.00; Ga -0.15 0.79 1.34; Zn -2.36 -0.06 -0.13; O -0.04 -0.97 -2.47; O -1.88 1.68 1.04; O -1.99 -1.78 0.62; O 1.21 1.96 1.58; O -0.67 -0.25 2.78; O -2.14 1.24 -1.58; O 2.22 -1.63 1.78; Ga -1.76 2.72 -0.56; Zn 0.56 -1.67 2.87", "H's_wavenumbers_cm⁻¹": [1916, 664, 608], "formation_energy_eV": {"r²SCAN": 0.95, "HSE06": 0.76, "DD-PBE0": 0.13, "HISS": 0.38, "HSE06, relaxed": 0.73}, "of_which_the_images'_correction_in_r²SCAN_eV": 0.16, "to_add_for_a_free_energy_eV": {"for its H, against 0.05 bar of H₂": {"100 °C": 0.31}}}, {"charge": "−1", "searched_as": "a hydroxyl beside two trapped electrons", "starting_structures": "102, of which 24 went to another place or bonding, 20 gave electrons to the conduction band and 11 trapped their charge elsewhere in the film", "hydrogen_is": "a hydroxyl", "hydrogen": [{"nearest_O_Å": 0.968, "next_O_Å": 2.8, "between_those_O_Å": 3.73, "nearest_O's_metals": "Zn at 2.00 Å (3 O), Zn at 2.04 Å (5 O)", "Bader_charge_e": 0.57}], "trapped_electrons": {"of_the_highest_filled_level": "In with 3 O has 33% (and gains 0.89 e), Zn with 3 O has 13% (and gains 0.18 e)", "closest_of_those_metals": "In–Zn at 2.72 Å, against 3.49 in the perfect film"}, "from_the_chosen_site_Å": 2.78, "film's_change": {"furthest_move": "O by 1.80 Å", "move_over_0.5_Å": "1 O and 1 In", "bonds_broken": "2 In–O"}, "atoms_within_3.5_Å_xyz": "H 0.00 0.00 0.00; O -0.05 0.78 -0.58; Zn 1.57 0.92 -1.75; Zn 0.18 2.48 0.52; O 0.81 -1.73 2.05; O -0.45 1.68 2.24; O -1.39 -1.45 -2.06; O 2.85 -0.07 -0.66; Zn 0.32 -1.44 -2.89; O 2.23 2.53 0.85", "H's_wavenumbers_cm⁻¹": [3712, 796, 622], "trapped_electrons'_Kohn–Sham_level_eV": {"r²SCAN": -0.41, "HSE06": -0.99, "DD-PBE0": -2.25, "HISS": -1.41, "HSE06, relaxed": -1.07}, "formation_energy_eV": {"r²SCAN": 0.26, "HSE06": 0.12, "DD-PBE0": -0.38, "HISS": 0.06, "HSE06, relaxed": 0.08}, "of_which_the_images'_correction_in_r²SCAN_eV": 0.14, "relaxed_at_+1,_in_r²SCAN_at_the_lower_cutoff": {"over_the_form_given_at_+1_eV": 0.55, "film's_furthest_atom_from_its_first_place_Å": 0.59}}], "level_(+1/−1)_from_the_conduction_edge_eV": {"r²SCAN": 0.42, "HSE06": 0.25, "DD-PBE0": -0.3, "HISS": 0.08, "HSE06, relaxed": 0.21}, "that_level_with_each_form_at_−1_eV": {"searched as H⁻ on metal": {"r²SCAN": 0.77, "HSE06": 0.58, "DD-PBE0": -0.04, "HISS": 0.24, "HSE06, relaxed": 0.53}, "searched as a hydroxyl beside two trapped electrons": {"r²SCAN": 0.42, "HSE06": 0.25, "DD-PBE0": -0.3, "HISS": 0.08, "HSE06, relaxed": 0.21}}, "stable_charge_at_the_conduction_edge,_before_any_hop": {"r²SCAN": "+1", "HSE06": "+1", "DD-PBE0": "−1", "HISS": "+1", "HSE06, relaxed": "+1"}, "those_methods_agree_on_it": false, "notes": ["In the second form at −1, a start whose charge was trapped further off, and so doesn't count as this defect's, lay 0.2 eV lower in the search."], "note_on_the_runs": "A run of rough relaxations has up to four, with the time of all and the steps of the longest.", "run_times": ["rough r²SCAN relaxations of a search, in our DFT code, 30 runs (168 to 169 atoms): 117 to 712 s each on 8 vCPUs (AMD EPYC).", "relaxations with a learned potential, and not DFT, 2 runs (169 atoms): 7 s each on one shared H100.", "r²SCAN relaxation and single point, in our DFT code, 3 runs (169 atoms): 340 to 787 s each on 8 vCPUs (AMD EPYC, Intel Xeon).", "single points in HSE06, DD-PBE0, HISS, with the search for lower states, in our DFT code, 3 runs (168 to 169 atoms): 42 to 51 s each on one H200.", "HSE06 relaxation and single point, in our DFT code, 3 runs (168 to 169 atoms): 23 to 29 s each on one H200.", "r²SCAN force constants by finite differences, in our DFT code, 3 runs (169 atoms): 374 to 1,665 s each on 8 vCPUs (AMD EPYC, Intel Xeon).", "the molecule H₂ in each method, in our DFT code (2 atoms): 55 s on one H200.", "rough r²SCAN relaxations of a search, in our DFT code, 28 runs (168 to 169 atoms): 176 to 2,431 s each on 4 vCPUs (AMD EPYC, Intel Xeon).", "single points in HSE06, DD-PBE0, HISS, with the search for lower states, in our DFT code (169 atoms): 50 s on one H100.", "HSE06 relaxation and single point, in our DFT code (169 atoms): 36 s on one H100.", "rough r²SCAN relaxations of a search, in our DFT code (168 atoms): 8 s on one H200.", "r²SCAN relaxation and single point, in our DFT code (168 atoms): 14 s on one H200.", "single points in r²SCAN, HSE06, DD-PBE0, HISS, with the search for lower states, in our DFT code (168 atoms): 162 s on one H200.", "single points in HSE06, with the search for lower states, in our DFT code (168 atoms): 43 s on one H200."]}